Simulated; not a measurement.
{"formula": "Ca2TiPt4Ga3", "space_group": "P-4m2", "property": "orbital make-up of the electronic states", "method": {"name": "r²SCAN, with Löwdin's projections of the states", "program": "our DFT code", "known_error": "In our tests on 61 crystals, our DFT code and VASP agreed within 0.05 eV on a centre and 1 point on a share nine times in ten, but another choice of orbitals often changes a share by 10 to 60% of itself, and typically moves a centre by 0.1 eV, or by 0.3 for an early metal's d and 0.7 for a metal's p."}, "notes": ["Our DFT code projects the states on free atoms' orbitals, made orthogonal by Löwdin's method, and our own script averages over energy, so counts and shares are approximate.", "A shell's centre is the mean energy of the middle 80% of its filled states, over all its element's atoms, and its marks are the means around their 10% and 90% points. Its count includes its share of the bonds, so a formally empty shell has one too.", "Energies are from the Fermi level, and states are counted down to −12 eV, or −17 for Ti 3d, Ga 4s and Ga 4p. A shell may have gaps between its marks, so its centre is a mean and needn't be a level. Weight in a distant band can pull a mark far out, and the centre too.", "Densities of states are of both spins, and are converged to about 5%, except beside narrow peaks and in dips. Those at the Fermi level are averaged over about 0.1 eV, so beside a steep edge they take in its tail.", "The rest of the states lies in shells that aren't named, such as most elements' outer s, or in no orbital, as between the atoms. Most metals' empty p shells aren't projected on, so their neighbours' counts and shares take in part of that weight.", "The empty d shell of Ca is projected on for the shares, and not for the counts.", "The d shell of Ca is wide enough to take in part of the neighbours' states, so its weight at the Fermi level can be too high.", "These states are calculated without spin–orbit coupling, which would split Pt 5d."], "caution": "The crystal's structure or ground state is in some doubt; see the notes after the results.", "values": {"filled_shells": {"Ti 3d": {"electrons_per_atom": 2.8, "centre_eV": -2.31, "lower_mark_eV": -4.9, "upper_mark_eV": -0.2}, "Pt 5d": {"electrons_per_atom": 9.0, "centre_eV": -3.86, "lower_mark_eV": -5.4, "upper_mark_eV": -2.4}, "Ga 4s": {"electrons_per_atom": 1.4, "centre_eV": -6.99, "lower_mark_eV": -9.0, "upper_mark_eV": -1.8}, "Ga 4p": {"electrons_per_atom": 2.5, "centre_eV": -3.42, "lower_mark_eV": -6.0, "upper_mark_eV": -0.5}}, "states_at_the_fermi_level_per_eV_per_atom": 0.46, "mean_states_per_eV_per_atom_in_ranges_from_the_fermi_level": {"−1.5 to 0 eV": 0.41, "−0.3 to 0 eV": 0.51, "0 to 0.3 eV": 0.66, "0 to 1.5 eV": 0.59}, "shares_at_the_fermi_level_percent": {"Ti 3d": 29, "Ga 4p": 27, "Pt 5d": 17, "Ca 3d": 13, "Ga 4s": 3, "the rest": 11}, "states_at_the_fermi_level_per_eV_per_atom_of_its_element": {"Ca 3d": 0.3, "Ti 3d": 1.34, "Pt 5d": 0.19, "Ga 4s": 0.052, "Ga 4p": 0.41}}, "structure": {"cell": {"a": 4.108, "c": 11.075}, "sites": [["Ca", "2g", 0, 0.5, 0.2572], ["Ti", "1a", 0, 0, 0], ["Pt", "1c", 0.5, 0.5, 0.5], ["Pt", "1d", 0, 0, 0.5], ["Pt", "2g", 0, 0.5, 0.8587], ["Ga", "1b", 0.5, 0.5, 0], ["Ga", "2g", 0, 0.5, 0.6327]], "relaxed_in": "r²SCAN", "starting_structure": "a calculated one from the Alexandria database"}, "ground_state": {"method": "r²SCAN", "program": "our DFT code", "energy_above_hull_meV_per_atom": 23, "magnetic_order": "antiferromagnetic"}, "notes_on_the_results": {"notes": ["Within 1.5 eV of the Fermi level the density of states, per eV and atom and averaged over about 0.1 eV, is highest (0.87) at the upper end of that range. Within 1.5 eV of the Fermi level it is lowest (0.26) at the lower end of that range.", "The remaining notes are on the crystal's structure and ground state.", "DFT often gives a metal weak moments that the real one lacks, so this one's may not be real."]}, "run_times": {"this_property": ["Our DFT code, r²SCAN single point with density of states, 2 runs (20 atoms, 7×7×7 k-mesh, 12×12×12 k-mesh for the density of states, spin-polarised): 6.2 to 6.8 min each on 16 vCPUs (AMD EPYC).", "Of these, the runs added for the analysis of the shells (methods run: r²SCAN) used 1.8 vCPU-hours.", "Of these, the runs added for the analysis of the Fermi level (methods run: r²SCAN) used 99 vCPU-minutes.", "A calculation may also rest on runs that weren't added for it."]}}